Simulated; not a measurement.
{"formula": "TiW", "space_group": "Pmmn", "property": "surface energy and work function", "of": {"face": "(0 1 0)", "terminations": ["TiW, with TiW at 1.59 Å beneath it as cut", "TiW, with TiW at 1.59 Å beneath it as cut"]}, "method": {"name": "r²SCAN on a slab", "program": "dft", "known_error": "In our r²SCAN tests, work functions were 0.2 eV too low on average and up to 0.7 (37 faces of 16 crystals), and five elements' mean surface energies within 21% of measurement; compounds' are untested."}, "notes": ["The surface stress is rough: in our test on one face of a metal, it went from 0.8 to 1.9 N/m with the mesh and the thickness.", "The slab's two sides end in the same planes, but their atoms may lie differently, so its energy and stress are their means, and any pair of numbers has one for each.", "The slab is bare and stoichiometric. A learned potential (PET-OMat) chose its cut and starting positions, from which r²SCAN relaxed it, with its middle held. A reconstruction may have been missed, and no other thickness was tried.", "The values leave out spin–orbit coupling."], "values": {"mean_surface_energy_J_per_m2": 2.81, "work_function_eV": [3.62, 3.74], "mean_tensile_surface_stress_averaged_over_directions_N_per_m": 1.9, "outer_atoms_move_out_from_slab_middle_A": [{"Ti": -0.06, "W": -0.27}, {"Ti": -0.05, "W": -0.26}]}, "structure": {"origin_choice": 2, "cell": {"a": 4.503, "b": 6.365, "c": 9.03}, "sites": [["Ti", "2a", 0.25, 0.25, 0.1197], ["Ti", "2a", 0.25, 0.25, 0.6436], ["Ti", "4e", 0.25, 0.0017, 0.3816], ["W", "2b", 0.25, 0.75, 0.1205], ["W", "2b", 0.25, 0.75, 0.6386], ["W", "4e", 0.25, 0.5015, 0.8744]], "relaxed_in": "r²SCAN", "starting_structure": "a calculated one from the Open Quantum Materials Database", "slab": {"atoms": 32, "thickness_A": 12.7, "surface_cell": {"a": 4.5, "b": 9.03, "gamma": 90.0}}}, "ground_state": {"method": "r²SCAN", "program": "dft", "energy_above_hull_meV_per_atom": 46, "magnetic_order": "none"}, "notes_on_the_results": {"notes": ["The cut breaks 29.5 Ti–W (2.63 to 3.18 Å), 14.8 Ti–Ti (2.77 to 3.20 Å) and 14.8 W–W (2.65 to 3.20 Å) bonds per nm², for the two new faces together."]}, "run_times": {"this_property": ["The learned potential PET-OMat, first guess at the structure, which DFT may not use (16 atoms): 11 s on 4 vCPUs (AMD EPYC).", "The learned potential PET-OMat, screening and relaxations of candidate slabs, 3 runs (at most 112 atoms): from 38 s (1 face) to 2.3 min (14 faces) on 16 vCPUs (AMD EPYC), summing to 3.6 min.", "r²SCAN relaxation in a fixed cell, 4 runs (32 atoms, cell with vacuum): from 42 s (48 k-points, 5 steps) to 76 s (32 k-points, 6 steps) on 16 vCPUs (AMD EPYC), summing to 4.2 min.", "r²SCAN single point, 7 runs: from 27 s (16 atoms, 864 k-points) to 64 s (32 atoms, 72 k-points, cell with vacuum) on 16 vCPUs (AMD EPYC), summing to 4.7 min.", "Together these used 3.4 vCPU-hours.", "These runs were for 4 cuts of its faces together."]}}